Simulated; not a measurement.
{"formula": "Ba6NiAu3", "space_group": "P2_1/c", "property": "Mössbauer parameters", "of": {"nucleus": "197Au"}, "method": {"name": "r²SCAN", "program": "dft", "known_error": "Those of linear gold(I) were 11 to 38% too small, and those of square-planar gold(III) up to 1.9 mm/s off, most of all where the measured one is near zero."}, "notes": ["Spin–orbit coupling is left out, which can move the gradients at and beside Au. In our tests it moved some heavy elements' by next to nothing, and Bi's in Bi₂Se₃ by over half.", "The line was fitted to shifts from −1.47 to +2.45 mm/s, so one outside that range may be further off."], "structure": {"cell": {"a": 7.881, "b": 8.596, "c": 14.092, "beta": 123.58}, "sites": [["Ba", "4e", 0.0892, 0.051, 0.2423], ["Ba", "4e", 0.2465, 0.689, 0.0757], ["Ba", "4e", 0.3818, 0.1734, 0.0714], ["Ni", "2a", 0, 0, 0], ["Au", "2d", 0.5, 0, 0.5], ["Au", "4e", 0.3021, 0.1082, 0.7521]], "relaxed_in": "r²SCAN", "starting_structure": "a calculated one from the Alexandria database"}, "values": {"sites": {"Au1": {"isomer_shift_mm_per_s": null, "quadrupole_splitting_mm_per_s": 0.89, "Vzz_1e21_V_per_m2": 8.3, "asymmetry": 0.25, "Vzz_axis": "towards a neighbouring Ba"}, "Au2": {"isomer_shift_mm_per_s": null, "quadrupole_splitting_mm_per_s": -1.14, "Vzz_1e21_V_per_m2": -9.93, "asymmetry": 0.74, "Vzz_axis": "at 85° to its shortest bond (to Ba)"}}}, "ground_state": {"method": "r²SCAN", "program": "dft", "energy_above_hull_meV_per_atom": 59, "magnetic_order": "none"}, "notes_on_the_results": {"notes": ["The parameters are for atoms at rest. Velocities are for the γ ray of 77.3 keV. The splitting has the sign of eQVzz, for the ground level's tabulated quadrupole moment Q of +547 mb (Stone, IAEA, INDC(NDS)-0833, 2021). A site's number counts its element's sites in the structure's order.", "At Au1 the isomer shift comes out as +9.09 mm/s.", "At Au2 the isomer shift comes out as +7.38 mm/s.", "By Löwdin's projections in the DFT code, Au1's d orbitals hold 9.70 electrons, and dxy + dx²−y² − (dxz + dyz)/2 − dz² is +0.01, with z along the axis of Vzz; Au2's d orbitals hold 9.73 electrons, and dxy + dx²−y² − (dxz + dyz)/2 − dz² is −0.01, with z along the axis of Vzz. These counts move charge from anions to cations, so they compare only between sites with like neighbours, and to about 0.03 electron. A positive imbalance makes Vzz more positive, but uneven p orbitals, which aren't counted, often outweigh it.", "The isomer shift is against a source in Pt, from the density at the nucleus by a straight line that is fitted to the measured shifts of 12 sites. It misses those by nearly a fifth of their range, so the shift isn't given as a value."]}, "run_times": {"this_property": ["r²SCAN single point with electric field gradients (20 atoms, 252 k-points): 2.2 min on 16 vCPUs (Intel Xeon).", "r²SCAN single point with electric field gradients on a coarser k-mesh as a check (20 atoms, 120 k-points): 2.6 min on 4 vCPUs (Intel Xeon).", "r²SCAN single point (20 atoms, 120 k-points): 91 s on 16 vCPUs (Intel Xeon).", "Together these used 70 vCPU-minutes."]}}